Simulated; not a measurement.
{"series": "Wet etching by H₂O₂, keeping its O–O bond, with 3 further water molecules: Ge–OH, with H or SiH₃ on the centre", "what_changes": "the number of SiH₃ groups on the centre", "about": "These values are gathered from the members' own records, and the series may have further members that aren't given here. A pair of members is compared in the methods that have both. The methods disagree on it if two put it in opposite orders, each by more than any stated margin, and it's otherwise too close to tell if one is within that margin. Signs are counted likewise. A percentage is null where the mean size is within the margin. Agreement between methods doesn't show that they're right.", "quantities": [{"quantity": "the free-energy barrier at 25 °C, in kJ/mol, as the largest rise from the separate reactants, their complex or an intermediate", "methods_and_checks": ["Each cluster is a free molecule, whose name gives the bond that breaks after a dash, or as atoms 1 and 2 of its SMILES, and one step's rate isn't a film's etch rate. The functionals' values are def2-TZVPD single points by PySCF 2.15.1, in SMD water unless another continuum is named, on B3LYP-D4's structures, which a learned potential proposed, and with B3LYP-D4's vibrations. Any CCSD(T) is Psi4 1.11's DLPNO, with MP2's correction to the basis limit and ωB97M-V's solvation. The separate reactants are the cluster alone, and the etchant with its waters, each at 1 mol/L but for water, which is pure. Every method's barrier is along the path whose top is the lowest found by ωB97M-V, though it may start from a minimum beside that path, and every method's highest free energy is on that same path, which needn't be the lowest by the other methods. These calculations missed their check against measurements. ωB97M-V's barriers are 13 kJ/mol (17%) off on average for molecules in water, and order 49 of 53 clearly different pairs rightly, but its differences are about as far off as the measured ones are large. Against films' etch rates it's 27 kJ/mol (30%) off for Si, Ge and their compounds, and 44 (54%) too low for metals' oxides. It orders only 24 of 35 clear pairs of films rightly, and wrongly makes nitride faster than silica in dilute HF, and Ge slower than Si in H₂O₂."], "members": [{"member": "GeH₃–OH", "note": "Associative.", "ωB97M-V": 91.0, "PBE0-D3(BJ)": 81.1, "r²SCAN-D4": 68.2, "LC-ωPBE-D3(BJ)": 90.0, "CCSD(T)": 110.8, "ωB97M-V in C-PCM": 94.6}, {"member": "GeH₂(SiH₃)–OH", "note": "Associative.", "ωB97M-V": 93.6, "PBE0-D3(BJ)": 85.0, "r²SCAN-D4": 70.9, "LC-ωPBE-D3(BJ)": 93.1, "ωB97M-V in C-PCM": 96.3}, {"member": "GeH(SiH₃)₂–OH", "note": "Direct.", "ωB97M-V": 87.7, "PBE0-D3(BJ)": 81.5, "r²SCAN-D4": 67.2, "LC-ωPBE-D3(BJ)": 86.8, "ωB97M-V in C-PCM": 93.6}, {"member": "Ge(SiH₃)₃–OH", "note": "Direct.", "ωB97M-V": 100.9, "PBE0-D3(BJ)": 97.9, "r²SCAN-D4": 82.7, "LC-ωPBE-D3(BJ)": 101.8, "ωB97M-V in C-PCM": 107.3}], "agreement": {"margin": 4.0, "all methods": {"on_each_member's_sign": {"agree": 4, "disagree": 0}, "on_each_pair's_order": {"agree": 3, "disagree": 0, "too_close_to_tell": 3}}, "PBE0-D3(BJ) against ωB97M-V": {"on_each_member's_sign": {"agree": 4, "disagree": 0}, "on_each_pair's_order": {"agree": 3, "disagree": 0, "too_close_to_tell": 3}, "mean_difference": -6.93, "mean_absolute_difference_as_percent_of_the_mean_size": 7.4, "mean_absolute_difference_in_changes_between_members_as_percent_of_their_mean_size": 54.7}, "r²SCAN-D4 against ωB97M-V": {"on_each_member's_sign": {"agree": 4, "disagree": 0}, "on_each_pair's_order": {"agree": 3, "disagree": 0, "too_close_to_tell": 3}, "mean_difference": -21.0, "mean_absolute_difference_as_percent_of_the_mean_size": 22.6, "mean_absolute_difference_in_changes_between_members_as_percent_of_their_mean_size": 37.9}, "LC-ωPBE-D3(BJ) against ωB97M-V": {"on_each_member's_sign": {"agree": 4, "disagree": 0}, "on_each_pair's_order": {"agree": 4, "disagree": 0, "too_close_to_tell": 2}, "mean_difference": -0.375, "mean_absolute_difference_as_percent_of_the_mean_size": 0.9, "mean_absolute_difference_in_changes_between_members_as_percent_of_their_mean_size": 14.5}, "ωB97M-V in C-PCM against ωB97M-V": {"on_each_member's_sign": {"agree": 4, "disagree": 0}, "on_each_pair's_order": {"agree": 3, "disagree": 0, "too_close_to_tell": 3}, "mean_difference": 4.65, "mean_absolute_difference_as_percent_of_the_mean_size": 5.0, "mean_absolute_difference_in_changes_between_members_as_percent_of_their_mean_size": 31.8}}}, {"quantity": "the path's highest free energy above the separate reactants at 25 °C, in kJ/mol", "methods_and_checks": ["Each cluster is a free molecule, whose name gives the bond that breaks after a dash, or as atoms 1 and 2 of its SMILES, and one step's rate isn't a film's etch rate. The functionals' values are def2-TZVPD single points by PySCF 2.15.1, in SMD water unless another continuum is named, on B3LYP-D4's structures, which a learned potential proposed, and with B3LYP-D4's vibrations. Any CCSD(T) is Psi4 1.11's DLPNO, with MP2's correction to the basis limit and ωB97M-V's solvation. The separate reactants are the cluster alone, and the etchant with its waters, each at 1 mol/L but for water, which is pure. Every method's barrier is along the path whose top is the lowest found by ωB97M-V, though it may start from a minimum beside that path, and every method's highest free energy is on that same path, which needn't be the lowest by the other methods. These calculations missed their check against measurements. ωB97M-V's barriers are 13 kJ/mol (17%) off on average for molecules in water, and order 49 of 53 clearly different pairs rightly, but its differences are about as far off as the measured ones are large. Against films' etch rates it's 27 kJ/mol (30%) off for Si, Ge and their compounds, and 44 (54%) too low for metals' oxides. It orders only 24 of 35 clear pairs of films rightly, and wrongly makes nitride faster than silica in dilute HF, and Ge slower than Si in H₂O₂."], "members": [{"member": "GeH₃–OH", "ωB97M-V": 91.0, "PBE0-D3(BJ)": 81.1, "r²SCAN-D4": 68.2, "LC-ωPBE-D3(BJ)": 90.0, "CCSD(T)": 110.8, "ωB97M-V in C-PCM": 94.6}, {"member": "GeH₂(SiH₃)–OH", "ωB97M-V": 93.6, "PBE0-D3(BJ)": 85.0, "r²SCAN-D4": 70.9, "LC-ωPBE-D3(BJ)": 93.1, "ωB97M-V in C-PCM": 96.3}, {"member": "GeH(SiH₃)₂–OH", "ωB97M-V": 87.7, "PBE0-D3(BJ)": 81.5, "r²SCAN-D4": 67.2, "LC-ωPBE-D3(BJ)": 86.8, "ωB97M-V in C-PCM": 93.6}, {"member": "Ge(SiH₃)₃–OH", "ωB97M-V": 100.9, "PBE0-D3(BJ)": 97.9, "r²SCAN-D4": 82.7, "LC-ωPBE-D3(BJ)": 101.8, "ωB97M-V in C-PCM": 107.3}], "agreement": {"margin": 4.0, "all methods": {"on_each_member's_sign": {"agree": 4, "disagree": 0}, "on_each_pair's_order": {"agree": 3, "disagree": 0, "too_close_to_tell": 3}}, "PBE0-D3(BJ) against ωB97M-V": {"on_each_member's_sign": {"agree": 4, "disagree": 0}, "on_each_pair's_order": {"agree": 3, "disagree": 0, "too_close_to_tell": 3}, "mean_difference": -6.93, "mean_absolute_difference_as_percent_of_the_mean_size": 7.4, "mean_absolute_difference_in_changes_between_members_as_percent_of_their_mean_size": 54.7}, "r²SCAN-D4 against ωB97M-V": {"on_each_member's_sign": {"agree": 4, "disagree": 0}, "on_each_pair's_order": {"agree": 3, "disagree": 0, "too_close_to_tell": 3}, "mean_difference": -21.0, "mean_absolute_difference_as_percent_of_the_mean_size": 22.6, "mean_absolute_difference_in_changes_between_members_as_percent_of_their_mean_size": 37.9}, "LC-ωPBE-D3(BJ) against ωB97M-V": {"on_each_member's_sign": {"agree": 4, "disagree": 0}, "on_each_pair's_order": {"agree": 4, "disagree": 0, "too_close_to_tell": 2}, "mean_difference": -0.375, "mean_absolute_difference_as_percent_of_the_mean_size": 0.9, "mean_absolute_difference_in_changes_between_members_as_percent_of_their_mean_size": 14.5}, "ωB97M-V in C-PCM against ωB97M-V": {"on_each_member's_sign": {"agree": 4, "disagree": 0}, "on_each_pair's_order": {"agree": 3, "disagree": 0, "too_close_to_tell": 3}, "mean_difference": 4.65, "mean_absolute_difference_as_percent_of_the_mean_size": 5.0, "mean_absolute_difference_in_changes_between_members_as_percent_of_their_mean_size": 31.8}}}, {"quantity": "the free energy of the whole reaction with the neutral reagent, between separate molecules with no explicit water at 25 °C, in kJ/mol", "methods_and_checks": ["Each cluster is a free molecule, whose name gives the bond that breaks after a dash, or as atoms 1 and 2 of its SMILES, and one step's rate isn't a film's etch rate. The functionals' values are def2-TZVPD single points by PySCF 2.15.1, in SMD water unless another continuum is named, on B3LYP-D4's structures, which a learned potential proposed, and with B3LYP-D4's vibrations. Any CCSD(T) is Psi4 1.11's DLPNO, with MP2's correction to the basis limit and ωB97M-V's solvation. The separate reactants are the cluster alone, and the etchant with its waters, each at 1 mol/L but for water, which is pure.", "Against eight measured equilibria, ωB97M-V's net reactions are 28 kJ/mol (109%) too favourable for the four in which HF replaces a borate's OH, and 6 (47%) off on average for the rest."], "members": [{"member": "GeH₃–OH", "ωB97M-V": 7.0, "PBE0-D3(BJ)": 8.1, "r²SCAN-D4": 4.8, "LC-ωPBE-D3(BJ)": 9.0, "CCSD(T)": 5.1, "ωB97M-V in C-PCM": 7.1}, {"member": "GeH₂(SiH₃)–OH", "ωB97M-V": 5.9, "PBE0-D3(BJ)": 7.1, "r²SCAN-D4": 3.2, "LC-ωPBE-D3(BJ)": 8.2, "CCSD(T)": 3.7, "ωB97M-V in C-PCM": 5.8}, {"member": "GeH(SiH₃)₂–OH", "ωB97M-V": 4.1, "PBE0-D3(BJ)": 6.4, "r²SCAN-D4": 2.2, "LC-ωPBE-D3(BJ)": 6.9, "CCSD(T)": 1.5, "ωB97M-V in C-PCM": 3.0}, {"member": "Ge(SiH₃)₃–OH", "ωB97M-V": 3.7, "PBE0-D3(BJ)": 5.7, "r²SCAN-D4": 1.1, "LC-ωPBE-D3(BJ)": 6.6, "CCSD(T)": 1.0, "ωB97M-V in C-PCM": 2.7}], "agreement": {"margin": 4.0, "all methods": {"on_each_member's_sign": {"agree": 1, "disagree": 0, "too_close_to_tell": 3}, "on_each_pair's_order": {"agree": 0, "disagree": 0, "too_close_to_tell": 6}}, "PBE0-D3(BJ) against ωB97M-V": {"on_each_member's_sign": {"agree": 3, "disagree": 0, "too_close_to_tell": 1}, "on_each_pair's_order": {"agree": 0, "disagree": 0, "too_close_to_tell": 6}, "mean_difference": 1.65, "mean_absolute_difference_as_percent_of_the_mean_size": 31.9, "mean_absolute_difference_in_changes_between_members_as_percent_of_their_mean_size": null}, "r²SCAN-D4 against ωB97M-V": {"on_each_member's_sign": {"agree": 1, "disagree": 0, "too_close_to_tell": 3}, "on_each_pair's_order": {"agree": 0, "disagree": 0, "too_close_to_tell": 6}, "mean_difference": -2.35, "mean_absolute_difference_as_percent_of_the_mean_size": 45.4, "mean_absolute_difference_in_changes_between_members_as_percent_of_their_mean_size": null}, "LC-ωPBE-D3(BJ) against ωB97M-V": {"on_each_member's_sign": {"agree": 3, "disagree": 0, "too_close_to_tell": 1}, "on_each_pair's_order": {"agree": 0, "disagree": 0, "too_close_to_tell": 6}, "mean_difference": 2.5, "mean_absolute_difference_as_percent_of_the_mean_size": 48.3, "mean_absolute_difference_in_changes_between_members_as_percent_of_their_mean_size": null}, "CCSD(T) against ωB97M-V": {"on_each_member's_sign": {"agree": 1, "disagree": 0, "too_close_to_tell": 3}, "on_each_pair's_order": {"agree": 0, "disagree": 0, "too_close_to_tell": 6}, "mean_difference": -2.35, "mean_absolute_difference_as_percent_of_the_mean_size": 45.4, "mean_absolute_difference_in_changes_between_members_as_percent_of_their_mean_size": null}, "ωB97M-V in C-PCM against ωB97M-V": {"on_each_member's_sign": {"agree": 2, "disagree": 0, "too_close_to_tell": 2}, "on_each_pair's_order": {"agree": 0, "disagree": 0, "too_close_to_tell": 6}, "mean_difference": -0.525, "mean_absolute_difference_as_percent_of_the_mean_size": 11.1, "mean_absolute_difference_in_changes_between_members_as_percent_of_their_mean_size": null}}}]}